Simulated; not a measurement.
{"formula": "CsRb3Ag2Sb2", "space_group": "Pm", "property": "band gap", "method": {"name": "HSE06, without phonons or spin–orbit coupling, but for the values that name the coupling", "program": "dft", "known_error": "In our tests on 80 compounds of Cu or Ag, HSE06 missed the measured gap by 0.35 eV on average, and was usually too narrow."}, "notes": ["The change that spin–orbit coupling makes to the gap is from HSE06 made self-consistent with it.", "Coordinates of k are in the reciprocal axes of the conventional cell."], "values": {"band_gap_eV": 1.7, "gap_type": "direct", "valence_top_at": "Γ", "conduction_bottom_at": "Γ", "least_direct_gap_eV": 1.7, "band_gap_with_spin_orbit_eV": 1.68, "least_direct_gap_with_spin_orbit_eV": 1.68}, "structure": {"cell": {"a": 6.72, "b": 6.499, "c": 7.206, "beta": 105.5}, "sites": [["Cs", "1a", 0, 0, 0], ["Rb", "1a", 0.3521, 0, 0.6722], ["Rb", "1b", 0.0716, 0.5, 0.3492], ["Rb", "1b", 0.7258, 0.5, 0.6805], ["Ag", "2c", 0.5415, 0.2506, 0.1774], ["Sb", "1a", 0.7826, 0, 0.441], ["Sb", "1b", 0.296, 0.5, 0.9161]], "relaxed_in": "r²SCAN+rVV10", "starting_structure": "a calculated one from the Open Quantum Materials Database"}, "ground_state": {"method": "r²SCAN+rVV10", "program": "dft", "energy_above_hull_meV_per_atom": 5, "band_gap_eV": 1.39, "band_gap_with_spin_orbit_eV": 1.37, "magnetic_order": "none"}, "notes_on_the_results": {"notes": ["The valence bands are as high at a point near k = (0, 0.25, 0), to within 0.01 eV."]}, "run_times": {"this_property": ["HSE06 single point with band energies, 2 runs (8 atoms, bands at 2 k-points): 19 s (18 k-points) and 23 s (64 k-points) on 16 vCPUs (Intel Xeon).", "HSE06+SOC single point with band energies (8 atoms, 18 k-points, bands at 2 k-points): 2.0 min on 16 vCPUs (Intel Xeon).", "Together these used 43 vCPU-minutes."]}}